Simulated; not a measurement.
{"formula": "NaCu3Ru4O12", "space_group": "Im-3", "property": "optical response and colour of a metal", "method": {"name": "r²SCAN+U (U = 3 eV on Cu)", "program": "dft", "known_error": "In our tests on 21 metals, its reflectance near 633 nm missed the measured one by 4 percentage points in the median, but by 19 to 28 in copper, TiN and AuAl₂, and in an earlier test by 38 in VN."}, "notes": ["The spectrum is that of independent particles, without local fields or spin–orbit coupling. The free electrons' damping isn't calculated, but taken as 0.1 eV. The transitions between bands are smeared by 0.1 eV, and their lifetimes, which would smooth peaks and dips, are left out.", "A reflectance is a flat surface's at normal incidence, and the colour is that of its mirror reflection in daylight. They and ε are means over polarisations. The film is free-standing and has that mean ε, and the sunlight is AM1.5G. The sphere is far smaller than the wavelength, and a value for a range is a mean over photon energy. The dip is the lowest clear local minimum from 390 to 750 nm, and its place is only rough.", "These are the figures of the magnetic order that is given, and can change much with that order. The plasma energy and colour can be far off if the moments are false.", "The lowest plasmon is taken as the first energy at which ε₁ rises through zero with an ε₂ under 2, or under 5 if that zero is sharp. The strongest peak of energy loss can lie far higher.", "The remaining notes are on the crystal's structure and ground state.", "r²SCAN+U can choose the wrong magnetic order, or give one to a crystal that really has none."], "caution": "The crystal's structure or ground state is in some doubt; see the notes after the results.", "structure": {"cell": {"a": 7.396}, "sites": [["Na", "2a", 0, 0, 0], ["Cu", "6b", 0, 0.5, 0.5], ["Ru", "8c", 0.25, 0.25, 0.25], ["O", "24g", 0, 0.1776, 0.3099]], "relaxed_in": "r²SCAN+U (U = 3 eV on Cu)", "starting_structure": "a measured one from the Crystallography Open Database"}, "values": {"unscreened_plasma_energy_of_free_electrons_eV": 2.72, "lowest_plasmon_eV": 1.21, "interband_onset_eV": null, "width_of_clear_window_above_plasmon_eV": 0.0, "reflectance_percent": {"450 nm": 34, "550 nm": 26, "633 nm": 30, "650 nm": 29}, "permittivity_at_633_nm": {"ε1": 7.0, "ε2": 6.6}, "dip_in_reflectance": {"wavelength_nm": 550, "reflectance_percent": 26}, "interband_ε2": {"0.5 eV": 26, "0.75 eV": 7.3, "1 eV": 2.0, "1.25 eV": 1.2, "1.5 eV": 1.6, "2 eV": 6.7, "3 eV": 6.7, "5 eV": 6.6}, "colour_CIELAB": {"L*": 60, "a*": 4, "b*": -8, "C*": 9}, "sunlight_absorbed_by_an_opaque_piece_percent": 65, "daylight_through_a_10_nm_film_percent": 54, "absorption_of_a_small_sphere_in_water_um2_per_um3": {"400 to 700 nm": 14, "700 to 1350 nm": 14}, "mean_interband_ε2_from_800_to_2500_nm": 5.4}, "ground_state": {"method": "r²SCAN+U", "program": "dft", "energy_above_hull_meV_per_atom": 5, "magnetic_order": "ferrimagnetic"}, "notes_on_the_results": {"notes": ["With the transitions between bands, the lowest plasmon lies at 1.21 eV, where the mean ε₁ rises through zero and ε₂, with the free electrons' part, is 1.7.", "Up to 8 eV, the mean ε₂ of the transitions between bands has local peaks of 8.8 at 2.7 eV and 6.8 at 4.2 eV. It is already over 1 at 0.3 eV, the lowest energy that is looked at, so no onset is given. It is over 1 at the plasmon, so no clear window, in which it would stay under 1, opens there.", "Between 0.5 and 5 eV, a small sphere of it in water absorbs with its most prominent peak at 1.08 eV, where its cross-section for each volume is 52 μm² per μm³ and ε is −3.1 + 2.1i. The sphere's plasmon needs ε₁ near −3.5 and a small ε₂.", "The remaining notes are on the crystal's structure and ground state.", "The crystal comes out as a metal with its U, which suits insulators: a U favours moments, and an order of charges or orbitals that would open a gap can be missed.", "The ground state leaves out spin–orbit coupling, which is strong on Ru, and can change or remove the moments, and with them the order and any gap."]}, "run_times": {"this_property": ["r²SCAN+U single point with independent-particle optics (20 atoms, 8×8×8 k-mesh, 89 empty bands, spin-polarised): 15 min on 16 vCPUs (AMD EPYC)."]}}